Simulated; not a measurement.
{"what": "The passage of one K atom through monolayer 1H-WS₂ with a vacancy of one W and three of its S neighbours (cut from the upper face).", "series": ["Metals through monolayer 1H-WS₂ with a vacancy of one W and three of its S neighbours (cut from the upper face) (the metal changes)", "K through openings in monolayer 1H-WS₂ (the opening changes)"], "method": "Plane-wave PAW DFT in our DFT code, with a smooth cutoff about 330 eV, Gaussian smearing of 0.01 eV, a dipole correction and a search for lower electronic states at each minimum and top. Structures, and every value that names no other method, are from r²SCAN+rVV10 on Γ alone, at its own lattice constant. The values of HSE06+rVV10, rev-vdW-DF2, RPBE are single points at those structures, and not their own minima or saddles. HSE06's rVV10 has our DFT code's own fitted damping. RPBE has no dispersion. Each value under energies includes the change that r²SCAN+rVV10 gave on a Γ-centred 3×3 k-mesh. The periodic cell is neutral, with one guest, and the sheet free-standing, with no substrate, metal film or field. Energies are static, with no zero-point or thermal terms, and with collinear spin and no spin–orbit coupling.", "search": "The learned potential PET-MAD-S 1.6 proposed the structures: it dropped the atom on up to ten spots of each face (or of one, where they're alike) and put it at 16 random places in the sheet, all within 2.4 Å of the defect's middle, and relaxed 14 ways through, of which 1 had its minima relaxed in DFT. The minima and tops given here were then relaxed in r²SCAN+rVV10, with every atom free and the cell fixed, the tops by a climbing elastic band. The atom was also dropped into the widest channel in r²SCAN+rVV10 itself. The path is the lowest over all those hops, which may be joined through copies by symmetry. Hops that looked far lower than the highest weren't climbed. No path was tried on which the atom stays behind in place of one of the sheet's, so a lower route may exist.", "lab_check": "The barriers are unchecked, as we found no measured one for a metal's passage through a known opening. Against related measurements, mostly on supported sheets or bulk crystals, r²SCAN+rVV10 missed two of our marks. Taking a top under the free atom's energy plus 0.3 eV as passable, it gave 4 of 5 reported outcomes (3 of them inferred with DFT's help), but not the only one that was blocked, Au at bilayer silica. For K on graphene it gave a binding 46% (0.46 eV) stronger, and a height just over 7% lower, than those on graphite, against marks of 25% and 7%. It met our marks on 6 bond lengths in graphene's holes (1.2% off on average; 4 are EXAFS fits of N-doped carbon powders) and on adatoms' sites and magnetism (5 of 6 right, but not Co's site).", "known_errors": "The search can miss a lower path or minimum. A second one, with other random starts and twice the effort, moved 5 of 58 random cases' barriers by over 0.1 eV: one down by 0.4 eV (53%), and four up by 8 to 14%. Another learned potential led DFT to a barrier over 0.1 eV lower in 2 of 27 (by 4 to 5%), and to such a deeper minimum in 1 of 28 (by 7% of its binding). Cells about twice as large moved 10 barriers by 0.05 eV on average (1.5% of their mean, but 45% of the smallest), and their binding energies by up to 7%, though the cases that depend most on the k-mesh weren't among them. In 4 cases VASP, on the same structures, differed by up to 0.02 eV in the barrier (at most 8%) and up to 0.13 eV in the binding energy (29% of that one).", "definitions": "A minimum counts if the guest has pulled none of the sheet's atoms from its place and lies within 3.2 Å of the defect's axis, or else only where no other was found. A landing is the lowest such one that an atom dropped from that side relaxed into, which can lie within the sheet, or at which the proposed paths stopped at over 2.1 Å from the middle on that side, if the way from there has the same top. A barrier is the path's top over that landing, so it leaves out the energy to get away again afterwards. The binding energy is the free atom's and the empty sheet's, less that of the deepest minimum that counts, which needn't lie on the path. A height is over the sheet's middle plane, as that lies about the atom. The solid metal is bcc K.", "empty_sheet": {"cell": "W26S51", "unstrained_lattice_constant_A": 3.17, "faces_are_alike": false, "widest_straight_channel_radius_to_the_nuclei_A": 1.7, "cell_moment_muB": {"r²SCAN+rVV10": 0.0, "HSE06+rVV10": 0.0, "rev-vdW-DF2": 0.0, "RPBE": 0.0}, "highest_filled_and_lowest_empty_level_from_the_upper_vacuum_eV": {"r²SCAN+rVV10": [-5.67, -4.69], "HSE06+rVV10": [-5.92, -4.55]}, "about": "This is the lowest form that was found from starts near the plain cut. One whose atoms have hopped to other sites could be lower.", "largest_move_as_the_opening_relaxed_A": 2.45, "rebuilt": "Its lowest form that was found, which is used here, has moved one S from a height of -1.6 to 0.8 Å."}, "free_atom_moment_muB": {"r²SCAN+rVV10": 1.0, "HSE06+rVV10": 1.0, "rev-vdW-DF2": 1.0, "RPBE": 1.0}, "energies": {"barrier_from_above_eV": {"r²SCAN+rVV10": 3.45, "HSE06+rVV10": 3.34, "rev-vdW-DF2": 3.3, "RPBE": 3.48}, "barrier_from_below_eV": {"r²SCAN+rVV10": 3.45, "HSE06+rVV10": 3.32, "rev-vdW-DF2": 3.32, "RPBE": 3.49}, "binding_energy_eV": {"r²SCAN+rVV10": 2.89, "HSE06+rVV10": 2.81, "rev-vdW-DF2": 2.61, "RPBE": 2.26}, "top_over_the_free_atom_eV": {"r²SCAN+rVV10": 0.56, "HSE06+rVV10": 0.51, "rev-vdW-DF2": 0.71, "RPBE": 1.23}, "deepest_minimum_over_the_solid_metal_eV": {"r²SCAN+rVV10": -1.97}, "top_over_the_solid_metal_eV": {"r²SCAN+rVV10": 1.48}, "deepest_minimum_over_an_adatom_on_the_perfect_sheet_eV": {"r²SCAN+rVV10": -1.41, "HSE06+rVV10": -1.41, "rev-vdW-DF2": -1.43, "RPBE": -1.51}, "top_over_an_adatom_on_the_perfect_sheet_eV": {"r²SCAN+rVV10": 2.04, "HSE06+rVV10": 1.91, "rev-vdW-DF2": 1.88, "RPBE": 1.98}}, "agreement": {"barrier_from_above": "The 4 functionals span 0.18 eV (5% of r²SCAN+rVV10's value), and agree on the sign.", "binding_energy": "The 4 functionals span 0.63 eV (22% of r²SCAN+rVV10's value), and agree on the sign.", "top_over_the_free_atom": "The 4 functionals span 0.72 eV (129% of r²SCAN+rVV10's value), and agree on the sign."}, "rates": {"about": "log₁₀ of the passages a second of an atom at the upper landing, by Arrhenius's law with an assumed, and not calculated, attempt frequency of 10¹³ per second. It leaves out getting away on the far side, and the atom's leaving by easier ways.", "at_100_C": {"r²SCAN+rVV10": -33.6, "HSE06+rVV10": -32.1, "rev-vdW-DF2": -31.6, "RPBE": -34.0, "spread_in_decades": 2.4}, "at_400_C": {"r²SCAN+rVV10": -12.8, "HSE06+rVV10": -12.0, "rev-vdW-DF2": -11.7, "RPBE": -13.1, "spread_in_decades": 1.3}}, "landing_from_above": {"height_A": 3.09, "nearest_neighbours_A": {"S": [3.33], "W": [3.66, 3.71]}, "guest_hirshfeld_moment_muB": 0.01, "guest_bader_charge_e": 0.88, "largest_move_of_a_sheet_atom_A": 0.37, "cell_moment_muB": {"r²SCAN+rVV10": 1.0, "HSE06+rVV10": 1.0, "rev-vdW-DF2": 1.0, "RPBE": 1.0}, "highest_filled_and_lowest_empty_level_from_the_upper_vacuum_eV": {"r²SCAN+rVV10": [-4.53, -4.19], "HSE06+rVV10": [-4.81, -4.07]}}, "landing_from_below": {"height_A": -3.33, "nearest_neighbours_A": {"S": [3.29, 3.31], "W": [3.71, 3.72]}, "guest_hirshfeld_moment_muB": 0.01, "guest_bader_charge_e": 0.88, "largest_move_of_a_sheet_atom_A": 0.33, "cell_moment_muB": {"r²SCAN+rVV10": 1.0, "HSE06+rVV10": 1.0, "rev-vdW-DF2": 1.0, "RPBE": 1.0}, "highest_filled_and_lowest_empty_level_from_the_upper_vacuum_eV": {"r²SCAN+rVV10": [-5.23, -4.92], "HSE06+rVV10": [-5.47, -4.79]}}, "top_of_the_path": {"height_A": -0.47, "nearest_neighbours_A": {"S": [2.72, 2.73, 2.82], "W": [3.17, 3.19, 3.32, 3.35, 3.48, 3.49]}, "guest_hirshfeld_moment_muB": 0.02, "guest_bader_charge_e": 0.71, "largest_move_of_a_sheet_atom_A": 1.11, "cell_moment_muB": {"r²SCAN+rVV10": 1.0, "HSE06+rVV10": 1.0, "rev-vdW-DF2": 1.0, "RPBE": 1.0}, "highest_filled_and_lowest_empty_level_from_the_upper_vacuum_eV": {"r²SCAN+rVV10": [-5.41, -5.17], "HSE06+rVV10": [-5.65, -5.04]}, "energy_of_bending_the_sheet_alone_eV": 2.32}, "path": {"about": "From above to below, in r²SCAN+rVV10, without the finer mesh. Energies count from the landing from above, and the images' include the smearing's entropy.", "steps": [{"minimum_eV": 0.0, "height_A": 3.09, "nearest_neighbours_A": {"S": [3.33], "W": [3.66, 3.71]}}, {"hop": "climbed", "top_eV": 3.42, "images_height_A": [3.09, 2.97, 2.4, 1.48, 0.55, -0.47, -1.66, -2.85, -3.33], "images_eV": [0.0, 0.17, 0.63, 1.54, 2.67, 3.42, 2.59, 0.65, 0.0], "images_cell_moment_muB": [1.0, 1.0, 1.0, 1.0, 1.0, 1.0, 1.0, 1.0, 1.0]}, {"minimum_eV": 0.0, "height_A": -3.33, "nearest_neighbours_A": {"S": [3.29, 3.31], "W": [3.71, 3.72]}}], "crosses_this_far_from_the_axis_A": 0.2}, "structures": {"about": "Cartesian positions in Å, from r²SCAN+rVV10, of the guest and of 24 of the sheet's atoms about its way.", "cell": [[14.265, 8.236, 0.0], [-14.265, 8.236, 0.0], [0.0, 0.0, 17.0]], "empty": ["W 3.17 0.02 -0.01", "S 4.71 -0.87 1.56", "S 4.72 -0.92 -1.58", "S -2.96 1.71 1.44", "S -3.17 1.83 -1.69", "S 1.16 -0.67 0.84", "W -1.57 2.78 -0.19", "S 0.06 1.61 -1.25", "S -1.55 4.51 1.47", "W 1.62 2.80 -0.10", "S 3.09 1.85 1.53", "S 3.17 1.78 -1.62", "S 1.56 4.56 1.51", "S 1.63 4.58 -1.64", "W -1.62 -2.80 -0.10", "S -0.05 -3.60 1.53", "S 0.05 -3.64 -1.62", "W 1.57 -2.75 -0.01", "S 3.10 -3.64 1.56", "S 3.16 -3.63 -1.58", "S -3.17 -3.63 1.51", "S -4.68 -0.91 1.47", "W -3.19 -0.04 -0.19", "S -1.36 -0.86 -1.25"], "landing_from_above": ["K 0.04 1.84 3.00", "W 3.16 -0.06 0.01", "S 4.72 -0.88 1.58", "S 4.72 -0.96 -1.57", "S -2.90 1.71 1.42", "S -3.14 1.81 -1.68", "S 1.20 -0.67 1.01", "W -1.50 2.80 -0.24", "S 0.05 1.75 -1.60", "S -1.52 4.51 1.45", "W 1.52 2.82 -0.20", "S 3.00 1.85 1.47", "S 3.14 1.72 -1.61", "S 1.53 4.56 1.47", "S 1.62 4.63 -1.68", "W -1.61 -2.79 -0.07", "S -0.06 -3.60 1.55", "S 0.05 -3.62 -1.60", "W 1.57 -2.73 0.02", "S 3.11 -3.64 1.57", "S 3.16 -3.61 -1.55", "S -3.18 -3.63 1.53", "S -4.68 -0.92 1.49", "W -3.17 -0.07 -0.17", "S -1.27 -0.81 -1.15"], "landing_from_below": ["K 1.40 -0.79 -3.14", "W 3.15 -0.07 0.05", "S 4.74 -0.89 1.58", "S 4.71 -0.96 -1.56", "S -2.96 1.72 1.44", "S -3.17 1.83 -1.70", "S 1.24 -0.71 1.16", "W -1.56 2.77 -0.20", "S 0.06 1.64 -1.37", "S -1.54 4.51 1.46", "W 1.56 2.81 -0.12", "S 3.04 1.85 1.51", "S 3.13 1.71 -1.58", "S 1.54 4.57 1.50", "S 1.62 4.59 -1.66", "W -1.64 -2.76 -0.11", "S -0.07 -3.57 1.53", "S 0.08 -3.57 -1.58", "W 1.62 -2.70 0.04", "S 3.13 -3.66 1.58", "S 3.18 -3.60 -1.55", "S -3.18 -3.62 1.51", "S -4.68 -0.92 1.46", "W -3.18 -0.03 -0.19", "S -1.35 -0.86 -1.31"], "top_of_the_path": ["K 0.22 -0.09 -0.47", "W 3.28 -0.18 0.31", "S 4.91 -0.95 1.79", "S 4.72 -1.02 -1.39", "S -2.74 1.60 1.18", "S -3.14 1.82 -1.82", "S 1.68 -0.97 1.77", "W -1.47 2.96 -0.41", "S 0.04 2.19 -1.97", "S -1.50 4.53 1.37", "W 1.49 2.97 -0.30", "S 2.89 1.91 1.49", "S 3.05 1.55 -1.49", "S 1.47 4.60 1.42", "S 1.65 4.77 -1.75", "W -1.79 -2.77 -0.26", "S -0.18 -3.49 1.52", "S 0.17 -3.46 -1.49", "W 1.77 -2.76 0.29", "S 3.26 -3.78 1.78", "S 3.24 -3.59 -1.39", "S -3.24 -3.58 1.44", "S -4.66 -0.96 1.38", "W -3.27 -0.20 -0.40", "S -1.84 -1.11 -1.93"]}, "run_times": ["relaxation with r²SCAN+rVV10 in our DFT code (3 atoms): 5 s on 8 vCPUs (AMD EPYC).", "starting structures, relaxed by the learned potential PET-MAD-S 1.6 (77 atoms): 60 s on 4 vCPUs (AMD EPYC).", "r²SCAN+rVV10 relaxations in our DFT code, with searches for lower electronic states, 33 runs (77 to 78 atoms): 67 to 400 s each on 16 vCPUs (AMD EPYC, AMD EPYC 9755).", "a search for resting places and paths, by the learned potential PET-MAD-S 1.6 (78 atoms): 1,129 s on 8 vCPUs (Intel Xeon).", "r²SCAN+rVV10 climbing elastic band in our DFT code, with a search for lower electronic states at its top (78 atoms): 3,274 s on 16 vCPUs (Intel Xeon).", "single points in our DFT code, with searches for lower electronic states, by r²SCAN+rVV10, rev-vdW-DF2, RPBE, 5 runs (1 to 78 atoms): 65 to 1,023 s each on 16 vCPUs (AMD EPYC, Intel Xeon).", "HSE06+rVV10 single point in our DFT code, started from r²SCAN+rVV10's, with searches for lower electronic states, 3 runs (78 atoms): 32 to 60 s each on one H100.", "single points in our DFT code, with searches for lower electronic states, by r²SCAN+rVV10 (77 atoms): 1,166 s on 16 vCPUs (Intel Xeon).", "HSE06+rVV10 single point in our DFT code, started from r²SCAN+rVV10's, with searches for lower electronic states, 2 runs (1 to 77 atoms): 12 to 36 s each on one H200.", "r²SCAN+rVV10 relaxation of the solid metal in our DFT code (1 atoms): 13 s on 8 vCPUs (AMD EPYC)."]}